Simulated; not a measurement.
{"formula": "Tl2SeS2", "space_group": "Cmc2_1", "property": "Bader charges", "method": {"name": "r²SCAN+rVV10, with Bader's analysis of the density", "program": "our DFT code", "known_error": "In our tests on over 100 crystals, our DFT code's and VASP's mean charges of an element differed by 0.01 e in the median, and by about 0.3 e at most, in perchlorates, where our DFT code's match a calculation with all the electrons."}, "notes": ["A Bader charge is not an oxidation state: in a salt it's usually smaller, and in an alloy it also counts how the atoms share the space.", "Our own script averages the atoms' charges, and gives any maximum of the density on a bond between two like atoms of a non-metal or metalloid to those atoms.", "The values leave out spin–orbit coupling.", "The remaining notes are on the crystal's structure and ground state.", "Without spin–orbit coupling, a narrow gap in r²SCAN+rVV10 of a compound of Sb, Te, Hg or Tl can be too wide as well as too narrow."], "structure": {"cell": {"a": 7.117, "b": 10.297, "c": 7.334}, "sites": [["Tl", "4a", 0, 0.072, 0], ["Tl", "4a", 0, 0.4021, 0.1883], ["Se", "4a", 0, 0.278, 0.6314], ["S", "8b", 0.2428, 0.3291, 0.8121]], "relaxed_in": "r²SCAN+rVV10", "starting_structure": "a calculated one, made by putting other elements into a structure from the Materials Project or the Crystallography Open Database and relaxing it with the learned potential PET-OMat"}, "values": {"mean_charges_e": {"Tl": 0.6, "Se": 0.13, "S": -0.67}, "mean_basin_volumes_Å3": {"Tl": 29.5, "Se": 24.0, "S": 25.7}}, "ground_state": {"method": "r²SCAN+rVV10", "program": "our DFT code", "energy_above_hull_meV_per_atom": 29, "magnetic_order": "none"}, "run_times": {"this_property": ["Our DFT code, r²SCAN+rVV10 single point with Bader charges (10 atoms, 144 k-points): 24 s on 4 vCPUs (AMD EPYC)."]}}